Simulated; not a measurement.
{"formula": "SrRhCuSb2", "space_group": "P4/nmm", "property": "plasma frequency and Fermi velocity", "method": {"name": "r²SCAN", "program": "The DFT code and BoltzTraP2 26.3.1", "known_error": "In our tests on 28 metals, its plasma frequencies missed the measured ones by 13% in the median and were mostly too high, most of all in the magnets Fe and FeSn, at 1.7 and 2.6 times the measured."}, "notes": ["BoltzTraP2 interpolated the bands from 594 irreducible k-points. The sums over the Fermi surface are at 300 K, without spin–orbit coupling. The plasma frequency is Drude's, unscreened. All electrons are taken to have one mean free path λ, which isn't calculated. Correlations that make electrons heavier are left out."], "structure": {"origin_choice": 2, "cell": {"a": 4.576, "c": 10.684}, "sites": [["Sr", "2c", 0.25, 0.25, 0.2422], ["Rh", "2c", 0.25, 0.25, 0.6199], ["Cu", "2a", 0.75, 0.25, 0], ["Sb", "2b", 0.75, 0.25, 0.5], ["Sb", "2c", 0.25, 0.25, 0.8671]], "relaxed_in": "r²SCAN", "starting_structure": "a calculated one from the Open Quantum Materials Database"}, "values": {"plasma_frequency_eV": 4.33, "rms_fermi_velocity_1e5_m_per_s": 6.03, "resistivity_times_mean_free_path_1e-16_ohm_m2": 17.4, "lowest_plasma_frequency_eV": 2.73, "highest_plasma_frequency_eV": 4.94, "resistivity_times_mean_free_path_along_best_axis_1e-16_ohm_m2": 13.7, "resistivity_times_mean_free_path_along_worst_axis_1e-16_ohm_m2": 37.5}, "ground_state": {"method": "r²SCAN", "program": "dft", "energy_above_hull_meV_per_atom": 47, "magnetic_order": "none"}, "notes_on_the_results": {"notes": ["The plasma frequency is 4.94 eV in the ab plane and 2.73 along c, with a root mean square of 4.33. On their own k-mesh, these sums have 0.44 states per eV and atom at the Fermi level.", "The resistivity times λ is 13.7 × 10⁻¹⁶ Ω m² in the ab plane and 37.5 along c, with a harmonic mean of 17.4."]}, "run_times": {"this_property": ["r²SCAN single point with band energies (10 atoms, 196 k-points, bands at 40 k-points): 20 s on 4 vCPUs (AMD EPYC).", "r²SCAN single point with band energies, 6 runs (10 atoms, 196 k-points): from 11 s (bands at 228 k-points) to 25 s (bands at 320 k-points) on 16 vCPUs (AMD EPYC), summing to 1.9 min.", "BoltzTraP2, band interpolation and Boltzmann transport, 4 runs (10 atoms, 6 bands): from 4 s (40 irreducible k-points) to 7 s (594 irreducible k-points) on 4 vCPUs (AMD EPYC), summing to 21 s.", "Together these used 33 vCPU-minutes."]}}